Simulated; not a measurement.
{"formula": "CaAg0.75Pt0.25Sb", "space_group": "Pnma", "property": "random alloy", "of": {"alloy": "CaAg1-xPtxSb", "x": 0.25}, "method": {"name": "r²SCAN on a special quasirandom cell of 60 atoms, at 0 K and without the entropy of mixing", "program": "The DFT code, and icet 4.0 for the arrangement", "known_error": "We have no test on such alloys, and in our tests on eight alloys of two metals, the mixing energy missed the measured or fitted one by 17 meV per atom on average, and by 48 in Cu–Au."}, "notes": ["The distances are means over each shared site's 3 nearest atoms.", "The formation energy is relative to fcc Ca, fcc Ag, fcc Pt and rhombohedral Sb."], "caution": "Some of these results are doubtful; see the notes after them.", "values": {"mixing_energy_meV_per_atom": 26.3, "interaction_parameter_eV_per_shared_site": 0.42, "formation_energy_eV_per_atom": -0.846, "net_spin_moment_μB_per_atom": 0.0, "density_g_per_cm3": 6.55, "volume_Å3_per_atom": 24.63, "volume_above_vegards_law_percent": 1.4, "mean_nearest_neighbour_distances_Å": {"Ag–Sb": 2.8, "Pt–Sb": 2.68}}, "structure": {"cell": {"a": 7.826, "b": 4.673, "c": 8.082}, "sites": [["Ca", "4c", 0.0012, 0.25, 0.2377], [{"Ag": 0.75, "Pt": 0.25}, "4c", 0.2344, 0.25, 0.5824], ["Sb", "4c", 0.2599, 0.25, 0.9165]], "relaxed_in": "r²SCAN", "starting_structure": "one between the relaxed CaAgSb and CaPtSb, both begun in the structure of CaAgSb, which is a measured one from the Crystallography Open Database"}, "ground_state": {"method": "r²SCAN", "program": "dft", "energy_above_hull_meV_per_atom": 32}, "notes_on_the_results": {"notes": ["Those differ slightly, which adds to the error of any difference between the runs, and can by itself fail a check.", "The cell has no gap in r²SCAN, so HSE06 wasn't run.", "CaPtSb keeps this space group, but differs much from CaAgSb in its atoms' places or its cell's shape, and the mixing energy and Vegard's law are taken from that form.", "Among measured and predicted phases the hull is of CaAgSb (P-62m) and CaPtSb (Pnma), and lies 6 meV per atom below those end members.", "The mixing energy takes the end members on the cell's own k-points, and would be 26.2 meV per atom with them on their usual meshes. In our tests on small cells of metals, the k-points left errors of up to 4 meV per atom in the mixing energy.", "Neither end member was found to have moments, and the cell was started with parallel spins on Pt. Another cell, which was started without spin, gave a mixing energy of 26.3 meV per atom, at x = 0.25. No other start was tried, so a lower state may exist.", "The cell ended with next to no moment.", "The structure is the supercell's average, in CaAgSb's symmetry, and the atoms lie up to 0.69 Å from its sites. A learned potential took the relaxation's first steps, and DFT finished it.", "The CaAgSb on the hull lies 7 meV per atom below a measured form, which is in space group Pnma (COD 1509165)."]}, "run_times": {"this_property": ["r²SCAN single point, 6 runs (12 atoms): from 8 s (54 k-points, light settings) to 20 s (192 k-points) on 4 vCPUs (AMD EPYC), summing to 88 s.", "r²SCAN relaxation (12 atoms, 60 k-points, 7 steps): 27 s on 4 vCPUs (AMD EPYC).", "r²SCAN single point with band energies (12 atoms, 90 k-points, bands at 112 k-points): 14 s on 16 vCPUs (AMD EPYC).", "r²SCAN single point with band energies, 3 runs (12 atoms, 90 k-points): from 14 s (bands at 7 k-points) to 17 s (bands at 15 k-points) on 4 vCPUs (AMD EPYC), summing to 47 s.", "r²SCAN+SOC single point with band energies (12 atoms, 54 k-points, bands at 15 k-points): 18 s on 16 vCPUs (AMD EPYC).", "The learned potential PET-MAD, first guess at the structure, which DFT may not use (12 atoms): 14 s on 4 vCPUs (AMD EPYC).", "r²SCAN single point, 7 runs (12 atoms): from 15 s (45 k-points, spin-polarised) to 82 s (320 k-points) on 4 vCPUs (AMD EPYC), summing to 3.9 min.", "r²SCAN single point, 3 runs: from 26 s (12 atoms, 320 k-points) to 3.4 min (60 atoms, 64 k-points) on 16 vCPUs (AMD EPYC), summing to 7.2 min.", "r²SCAN relaxation, 3 runs: from 13 s (12 atoms, 144 k-points, 5 steps) to 8.9 min (60 atoms, 36 k-points, spin-polarised, 4 steps) on 16 vCPUs (AMD EPYC), summing to 15 min.", "r²SCAN relaxation (12 atoms, 54 k-points, 7 steps): 30 s on 4 vCPUs (AMD EPYC).", "r²SCAN single point with band energies (12 atoms, 168 k-points, bands at 174 k-points): 20 s on 16 vCPUs (AMD EPYC).", "The learned potential PET-OMat, relaxations of the shaken end members, with the choice of their supercell (60 atoms): 21 s on 4 vCPUs (AMD EPYC).", "icet and the learned potential PET-OMat, search for a special quasirandom structure, and its relaxation to start DFT from (60 atoms): 56 s on 4 vCPUs (AMD EPYC).", "r²SCAN relaxation, unconverged, 5 runs (60 atoms, 36 k-points, 6 steps): from 7.4 min to 30 min (spin-polarised) on 16 vCPUs (AMD EPYC), summing to 78 min.", "r²SCAN relaxation (60 atoms, 36 k-points, spin-polarised, 4 steps): 72 min on 16 vCPUs (AMD EPYC).", "Together these used 47 vCPU-hours.", "Of these, the runs added for a random alloy's supercell (methods run: r²SCAN, a learned potential) used 47 vCPU-hours.", "A calculation may also rest on runs that weren't added for it.", "Its runs, timed or not, include those on its pure end members."]}}